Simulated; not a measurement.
{"formula": "Ho3AlC", "space_group": "Pm-3m", "property": "Bader charges", "method": {"name": "r²SCAN, with Bader's analysis of the density", "program": "our DFT code", "known_error": "In our tests on ten compounds of lanthanides with 4f in the core, our DFT code's charge on the lanthanide was 0.03 to 0.08 e higher than VASP's, and no other element's differed by more."}, "notes": ["A Bader charge is not an oxidation state: in a salt it's usually smaller, and in an alloy it also counts how the atoms share the space.", "Our own script averages the atoms' charges, and gives any maximum of the density on a bond between two like atoms of a non-metal or metalloid to those atoms.", "Electrons between the atoms, as in an electride, count as an atom's unless the density has a maximum there.", "The remaining notes are on the crystal's structure and ground state.", "Ho is calculated as trivalent, with its 4f electrons held in the core, so their moment and levels are left out. Its PAW file is pslibrary's, regenerated with an added f projector that was set by agreement with VASP."], "caution": "The crystal's structure or ground state is in some doubt; see the notes after the results.", "structure": {"cell": {"a": 4.839}, "sites": [["Ho", "3c", 0, 0.5, 0.5], ["Al", "1a", 0, 0, 0], ["C", "1b", 0.5, 0.5, 0.5]], "relaxed_in": "r²SCAN", "starting_structure": "a calculated one from the Materials Project"}, "values": {"mean_charges_e": {"Ho": 1.46, "Al": -2.12, "C": -2.25}, "mean_basin_volumes_Å3": {"Ho": 18.3, "Al": 40.8, "C": 17.5}}, "ground_state": {"method": "r²SCAN", "program": "our DFT code", "energy_above_hull_meV_per_atom": 0, "magnetic_order_without_4f_moments": "none"}, "notes_on_the_results": {"notes": ["The remaining notes are on the crystal's structure and ground state.", "The ground state's bands, in r²SCAN, touch or overlap only slightly, and that functional can close a real gap."]}, "run_times": {"this_property": ["Our DFT code, r²SCAN single point with Bader charges (5 atoms, 864 k-points): 7 s on 4 vCPUs (AMD EPYC)."]}}